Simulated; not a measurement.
{"material": "amorphous Ti₀.₉Ga₀.₁O₁.₉₅ on GaN", "family": "amorphous insulators on GaN and silicon carbide", "design": {"channel": "GaN", "host": "Ti", "guest": "Ga", "share": 0.1, "nitrogen": 0}, "what": "one periodic stack of amorphous Ti₀.₉Ga₀.₁O₁.₉₅ and GaN(0001), with two interfaces", "formula": "Ga124Ti34H18N120O83", "method": "Quenched from the melt with the learned potential PET-MAD, and partly relaxed in r²SCAN with the channel's inner planes held. The barriers use this stack's line-up, HSE06 edges for the channel, and dielectric-dependent PBE0 edges for the vibrating glass. The channel is two mirrored halves, whose backs are capped with hydrogen and face each other across a gap.", "check_against_measurements": {"summary": "Barriers for holes were compared with 18 photoemission values from three groups, mostly of simple oxides on GaN. A change of insulator within one group's values was 0.63 eV off, against 1.03 eV for predicting no change, but among the metal oxides alone it was hardly better than predicting no change. Barriers for electrons failed the same check (1.6 eV off, no better than no change), and oxynitrides, the interface's own dipole and the other properties are unchecked.", "properties": {"barrier for holes": {"bar": "missed, with an error in a change of 0.63 eV, where 0.5 was allowed and predicting no change gives 1.03", "least_change_taken_as_resolved": "0.65 eV"}}, "failed": {"barrier for electrons": "an error in a change of 1.63 eV, against a bar of 0.50 and 1.60 for predicting no change"}}, "known_limit": "Against 12 measured cases on GaN and SiC, ten of this method's conduction edges were within about 0.8 eV, as often high as low. MgO's was about 3 eV too low, and that of an oxide of Al and Ti 1.5 eV too high. So a change in the barrier for electrons between insulators was no better than predicting none.", "caveats": ["By our own rule, a cell is partly crystallised if its cations' strongest Bragg peak is over half a perfect crystal's. Glassy ones have 0.15 to 0.4 of it, and some lie between.", "The hybrid's gaps of these glasses can miss those of real films by about 2 eV either way. Silica's is 9.9 eV against a measured 8.9 (Afanas'ev and Stesmans, 2000), and MgO's barriers on GaN are 2.3 eV for holes and 0.1 for electrons, against a measured 1.2 and 2.8 (Supardan and colleagues, 2019)."], "against_photoemission": "This very pair wasn't compared. In the check's TiO₂ on GaN, the insulator's conduction edge over the channel's valence edge is 0.53 eV above one group's measured value, and the barrier for holes is 0.34 eV above one group's measured value. This design may miss by another amount.", "quench_ps": 14.4, "partly_crystallised": false, "strongest_bragg_peak_of_the_cations": 0.335, "barriers_ev": {"electrons": 0.709, "holes": 0.908}, "r2scan_gap_at_one_k_point_ev": 2.307, "largest_force_left_ev_angstrom": 0.11, "structure_from_learned_potential": {"lattice_angstrom": [[9.567, 5.524, 0.0], [-9.567, 5.524, 0.0], [0.0, 0.0, 46.019]], "sites_fractional": [["Ga", 0.0028, 0.5043, 0.6083], ["Ga", 0.1643, 0.8362, 0.6108], ["Ga", 0.9971, 0.0007, 0.6094], ["Ga", 0.1655, 0.3348, 0.6091], ["Ga", 0.334, 0.6712, 0.6085], ["Ga", 0.331, 0.1699, 0.6103], ["Ga", 0.4974, 0.5027, 0.6081], ["Ga", 0.6689, 0.8369, 0.61], ["Ga", 0.5019, 0.0032, 0.6109], ["Ga", 0.6674, 0.3345, 0.608], ["Ga", 0.8295, 0.6659, 0.6091], ["Ga", 0.8378, 0.1733, 0.6109], ["N", 0.1677, 0.673, 0.5955], ["N", 0.3329, 0.0029, 0.5972], ["N", 0.1643, 0.1678, 0.5956], ["N", 0.3303, 0.5018, 0.595], ["N", 0.5014, 0.8373, 0.596], ["N", 0.4991, 0.3345, 0.5961], ["N", 0.6657, 0.6676, 0.5947], ["N", 0.8346, 0.006, 0.596], ["N", 0.6685, 0.1673, 0.596], ["N", 0.835, 0.5027, 0.5949], ["N", 0.9973, 0.8333, 0.596], ["N", 0.0023, 0.3384, 0.5951], ["Ga", 0.1668, 0.6677, 0.5532], ["Ga", 0.3333, 0.0002, 0.5541], ["Ga", 0.1663, 0.1668, 0.5533], ["Ga", 0.3326, 0.5001, 0.553], ["Ga", 0.5007, 0.8341, 0.5536], ["Ga", 0.4997, 0.3333, 0.5534], ["Ga", 0.6669, 0.6671, 0.553], ["Ga", 0.8336, 0.001, 0.5537], ["Ga", 0.6673, 0.1661, 0.5536], ["Ga", 0.8338, 0.5007, 0.5529], ["Ga", 0.9997, 0.8332, 0.5535], ["Ga", 0.0002, 0.3336, 0.5531], ["N", 0.0, 0.5, 0.5394], ["N", 0.1667, 0.8333, 0.5394], ["N", 0.0, 0.0, 0.5394], ["N", 0.1667, 0.3333, 0.5394], ["N", 0.3333, 0.6667, 0.5394], ["N", 0.3333, 0.1667, 0.5394], ["N", 0.5, 0.5, 0.5394], ["N", 0.6667, 0.8333, 0.5394], ["N", 0.5, 0.0, 0.5394], ["N", 0.6667, 0.3333, 0.5394], ["N", 0.8333, 0.6667, 0.5394], ["N", 0.8333, 0.1667, 0.5394], ["Ga", 0.0, 0.5, 0.4968], ["Ga", 0.1667, 0.8333, 0.4968], ["Ga", 0.0, 0.0, 0.4968], ["Ga", 0.1667, 0.3333, 0.4968], ["Ga", 0.3333, 0.6667, 0.4968], ["Ga", 0.3333, 0.1667, 0.4968], ["Ga", 0.5, 0.5, 0.4968], ["Ga", 0.6667, 0.8333, 0.4968], ["Ga", 0.5, 0.0, 0.4968], ["Ga", 0.6667, 0.3333, 0.4968], ["Ga", 0.8333, 0.6667, 0.4968], ["Ga", 0.8333, 0.1667, 0.4968], ["N", 0.1667, 0.6667, 0.4829], ["N", 0.3333, 1.0, 0.4829], ["N", 0.1667, 0.1667, 0.4829], ["N", 0.3333, 0.5, 0.4829], ["N", 0.5, 0.8333, 0.4829], ["N", 0.5, 0.3333, 0.4829], ["N", 0.6667, 0.6667, 0.4829], ["N", 0.8333, 1.0, 0.4829], ["N", 0.6667, 0.1667, 0.4829], ["N", 0.8333, 0.5, 0.4829], ["N", 0.0, 0.8333, 0.4829], ["N", 1.0, 0.3333, 0.4829], ["Ga", 0.1667, 0.6667, 0.4404], ["Ga", 0.3333, 1.0, 0.4404], ["Ga", 0.1667, 0.1667, 0.4404], ["Ga", 0.3333, 0.5, 0.4404], ["Ga", 0.5, 0.8333, 0.4404], ["Ga", 0.5, 0.3333, 0.4404], ["Ga", 0.6667, 0.6667, 0.4404], ["Ga", 0.8333, 1.0, 0.4404], ["Ga", 0.6667, 0.1667, 0.4404], ["Ga", 0.8333, 0.5, 0.4404], ["Ga", 0.0, 0.8333, 0.4404], ["Ga", 1.0, 0.3333, 0.4404], ["N", 0.0, 0.5, 0.4265], ["N", 0.1667, 0.8333, 0.4265], ["N", 0.0, 0.0, 0.4265], ["N", 0.1667, 0.3333, 0.4265], ["N", 0.3333, 0.6667, 0.4265], ["N", 0.3333, 0.1667, 0.4265], ["N", 0.5, 0.5, 0.4265], ["N", 0.6667, 0.8333, 0.4265], ["N", 0.5, 0.0, 0.4265], ["N", 0.6667, 0.3333, 0.4265], ["N", 0.8333, 0.6667, 0.4265], ["N", 0.8333, 0.1667, 0.4265], ["Ga", 0.0, 0.5, 0.3839], ["Ga", 0.1667, 0.8333, 0.3839], ["Ga", 0.0, 0.0, 0.3839], ["Ga", 0.1667, 0.3333, 0.3839], ["Ga", 0.3333, 0.6667, 0.3839], ["Ga", 0.3333, 0.1667, 0.3839], ["Ga", 0.5, 0.5, 0.3839], ["Ga", 0.6667, 0.8333, 0.3839], ["Ga", 0.5, 0.0, 0.3839], ["Ga", 0.6667, 0.3333, 0.3839], ["Ga", 0.8333, 0.6667, 0.3839], ["Ga", 0.8333, 0.1667, 0.3839], ["N", 0.1667, 0.6667, 0.37], ["N", 0.3333, 1.0, 0.37], ["N", 0.1667, 0.1667, 0.37], ["N", 0.3333, 0.5, 0.37], ["N", 0.5, 0.8333, 0.37], ["N", 0.5, 0.3333, 0.37], ["N", 0.6667, 0.6667, 0.37], ["N", 0.8333, 1.0, 0.37], ["N", 0.6667, 0.1667, 0.37], ["N", 0.8333, 0.5, 0.37], ["N", 0.0, 0.8333, 0.37], ["N", 1.0, 0.3333, 0.37], ["H", 0.3333, 1.0, 0.3479], ["H", 0.1667, 0.1667, 0.3479], ["H", 0.3333, 0.5, 0.3479], ["H", 0.5, 0.8333, 0.3479], ["H", 0.6667, 0.6667, 0.3479], ["H", 0.6667, 0.1667, 0.3479], ["H", 0.8333, 0.5, 0.3479], ["H", 0.0, 0.8333, 0.3479], ["H", 1.0, 0.3333, 0.3479], ["Ga", 0.0032, 0.4982, 0.9997], ["Ga", 0.1641, 0.8327, 0.0015], ["Ga", 0.9998, 0.9995, 0.9988], ["Ga", 0.169, 0.335, 0.0004], ["Ga", 0.3363, 0.6698, 0.0025], ["Ga", 0.3347, 0.1664, 0.0008], ["Ga", 0.5007, 0.4991, 0.9996], ["Ga", 0.6629, 0.8308, 0.001], ["Ga", 0.4964, 0.9992, 0.9992], ["Ga", 0.6647, 0.3326, 0.9999], ["Ga", 0.8286, 0.6646, 0.0], ["Ga", 0.832, 0.1673, 0.9998], ["N", 0.1649, 0.6653, 0.0145], ["N", 0.3309, 0.9991, 0.0146], ["N", 0.1664, 0.1663, 0.0135], ["N", 0.336, 0.5023, 0.0144], ["N", 0.4993, 0.8374, 0.0149], ["N", 0.5007, 0.3329, 0.0148], ["N", 0.664, 0.6651, 0.0149], ["N", 0.8327, 0.0002, 0.0129], ["N", 0.6631, 0.1647, 0.0135], ["N", 0.8355, 0.4988, 0.013], ["N", 0.9961, 0.8313, 0.0135], ["N", 0.0011, 0.3317, 0.0142], ["Ga", 0.166, 0.6661, 0.0567], ["Ga", 0.3337, 0.0002, 0.0566], ["Ga", 0.1666, 0.1665, 0.0561], ["Ga", 0.3343, 0.5001, 0.0566], ["Ga", 0.5002, 0.8346, 0.0568], ["Ga", 0.5004, 0.3335, 0.0566], ["Ga", 0.666, 0.666, 0.0566], ["Ga", 0.8336, 0.0002, 0.0558], ["Ga", 0.6659, 0.1662, 0.056], ["Ga", 0.8338, 0.4998, 0.0559], ["Ga", 0.9991, 0.8331, 0.0561], ["Ga", 0.0003, 0.3332, 0.0564], ["N", 0.0, 0.5, 0.0703], ["N", 0.1667, 0.8333, 0.0703], ["N", 0.0, 0.0, 0.0703], ["N", 0.1667, 0.3333, 0.0703], ["N", 0.3333, 0.6667, 0.0703], ["N", 0.3333, 0.1667, 0.0703], ["N", 0.5, 0.5, 0.0703], ["N", 0.6667, 0.8333, 0.0703], ["N", 0.5, 0.0, 0.0703], ["N", 0.6667, 0.3333, 0.0703], ["N", 0.8333, 0.6667, 0.0703], ["N", 0.8333, 0.1667, 0.0703], ["Ga", 0.0, 0.5, 0.1129], ["Ga", 0.1667, 0.8333, 0.1129], ["Ga", 0.0, 0.0, 0.1129], ["Ga", 0.1667, 0.3333, 0.1129], ["Ga", 0.3333, 0.6667, 0.1129], ["Ga", 0.3333, 0.1667, 0.1129], ["Ga", 0.5, 0.5, 0.1129], ["Ga", 0.6667, 0.8333, 0.1129], ["Ga", 0.5, 0.0, 0.1129], ["Ga", 0.6667, 0.3333, 0.1129], ["Ga", 0.8333, 0.6667, 0.1129], ["Ga", 0.8333, 0.1667, 0.1129], ["N", 0.1667, 0.6667, 0.1268], ["N", 0.3333, 1.0, 0.1268], ["N", 0.1667, 0.1667, 0.1268], ["N", 0.3333, 0.5, 0.1268], ["N", 0.5, 0.8333, 0.1268], ["N", 0.5, 0.3333, 0.1268], ["N", 0.6667, 0.6667, 0.1268], ["N", 0.8333, 1.0, 0.1268], ["N", 0.6667, 0.1667, 0.1268], ["N", 0.8333, 0.5, 0.1268], ["N", 0.0, 0.8333, 0.1268], ["N", 1.0, 0.3333, 0.1268], ["Ga", 0.1667, 0.6667, 0.1693], ["Ga", 0.3333, 1.0, 0.1693], ["Ga", 0.1667, 0.1667, 0.1693], ["Ga", 0.3333, 0.5, 0.1693], ["Ga", 0.5, 0.8333, 0.1693], ["Ga", 0.5, 0.3333, 0.1693], ["Ga", 0.6667, 0.6667, 0.1693], ["Ga", 0.8333, 1.0, 0.1693], ["Ga", 0.6667, 0.1667, 0.1693], ["Ga", 0.8333, 0.5, 0.1693], ["Ga", 0.0, 0.8333, 0.1693], ["Ga", 1.0, 0.3333, 0.1693], ["N", 0.0, 0.5, 0.1832], ["N", 0.1667, 0.8333, 0.1832], ["N", 0.0, 0.0, 0.1832], ["N", 0.1667, 0.3333, 0.1832], ["N", 0.3333, 0.6667, 0.1832], ["N", 0.3333, 0.1667, 0.1832], ["N", 0.5, 0.5, 0.1832], ["N", 0.6667, 0.8333, 0.1832], ["N", 0.5, 0.0, 0.1832], ["N", 0.6667, 0.3333, 0.1832], ["N", 0.8333, 0.6667, 0.1832], ["N", 0.8333, 0.1667, 0.1832], ["Ga", 0.0, 0.5, 0.2257], ["Ga", 0.1667, 0.8333, 0.2257], ["Ga", 0.0, 0.0, 0.2257], ["Ga", 0.1667, 0.3333, 0.2257], ["Ga", 0.3333, 0.6667, 0.2257], ["Ga", 0.3333, 0.1667, 0.2257], ["Ga", 0.5, 0.5, 0.2257], ["Ga", 0.6667, 0.8333, 0.2257], ["Ga", 0.5, 0.0, 0.2257], ["Ga", 0.6667, 0.3333, 0.2257], ["Ga", 0.8333, 0.6667, 0.2257], ["Ga", 0.8333, 0.1667, 0.2257], ["N", 0.1667, 0.6667, 0.2397], ["N", 0.3333, 1.0, 0.2397], ["N", 0.1667, 0.1667, 0.2397], ["N", 0.3333, 0.5, 0.2397], ["N", 0.5, 0.8333, 0.2397], ["N", 0.5, 0.3333, 0.2397], ["N", 0.6667, 0.6667, 0.2397], ["N", 0.8333, 1.0, 0.2397], ["N", 0.6667, 0.1667, 0.2397], ["N", 0.8333, 0.5, 0.2397], ["N", 0.0, 0.8333, 0.2397], ["N", 1.0, 0.3333, 0.2397], ["H", 0.3333, 1.0, 0.2618], ["H", 0.1667, 0.1667, 0.2618], ["H", 0.3333, 0.5, 0.2618], ["H", 0.5, 0.8333, 0.2618], ["H", 0.6667, 0.6667, 0.2618], ["H", 0.6667, 0.1667, 0.2618], ["H", 0.8333, 0.5, 0.2618], ["H", 0.0, 0.8333, 0.2618], ["H", 1.0, 0.3333, 0.2618], ["Ti", 0.7183, 0.871, 0.719], ["Ti", 0.0374, 0.8834, 0.6753], ["O", 0.4747, 0.3307, 0.7366], ["O", 0.0093, 0.2655, 0.7672], ["O", 0.4876, 0.531, 0.6474], ["O", 0.8182, 0.8971, 0.9162], ["O", 0.581, 0.8397, 0.899], ["O", 0.2042, 0.2191, 0.757], ["O", 0.83, 0.2036, 0.961], ["O", 0.7129, 0.4894, 0.6987], ["O", 0.4945, 0.4645, 0.9604], ["Ti", 0.6709, 0.507, 0.9367], ["O", 0.8774, 0.5662, 0.8018], ["Ti", 0.2054, 0.4036, 0.7776], ["O", 0.7351, 0.3938, 0.754], ["O", 0.3039, 0.623, 0.8585], ["Ti", 0.511, 0.5449, 0.8138], ["O", 0.8879, 0.214, 0.6493], ["O", 0.6944, 0.8351, 0.6483], ["O", 0.9117, 0.3267, 0.9047], ["O", 0.3461, 0.9891, 0.9099], ["O", 0.3549, 0.9691, 0.8423], ["Ti", 0.5749, 0.8499, 0.7855], ["O", 0.8663, 0.3683, 0.6945], ["O", 0.1731, 0.0464, 0.8601], ["Ti", 0.7299, 0.5417, 0.7752], ["O", 0.4766, 0.3101, 0.9162], ["Ga", 0.831, 0.7633, 0.8338], ["Ti", 0.4729, 0.5066, 0.7248], ["O", 0.7072, 0.3463, 0.8558], ["O", 0.6545, 0.9632, 0.6985], ["Ti", 0.8501, 0.6605, 0.718], ["Ti", 0.8909, 0.1658, 0.7993], ["O", 0.594, 0.8103, 0.749], ["O", 0.1447, 0.8219, 0.6515], ["Ti", 0.6414, 0.7668, 0.9266], ["O", 0.5567, 0.4182, 0.7907], ["O", 0.1796, 0.7485, 0.8103], ["Ti", 0.1669, 0.6123, 0.8353], ["Ti", 0.3308, 0.9519, 0.8011], ["O", 0.9177, 0.6975, 0.7549], ["O", 0.4631, 0.9938, 0.959], ["O", 0.3128, 0.1919, 0.6496], ["O", 0.5081, 0.535, 0.8523], ["O", 0.6478, 0.1983, 0.9147], ["O", 0.3459, 0.5058, 0.7495], ["Ti", 0.0193, 0.9996, 0.9211], ["O", 0.3437, 0.3834, 0.6949], ["O", 0.1875, 0.1731, 0.918], ["O", 0.466, 0.929, 0.7862], ["O", 0.0188, 0.4801, 0.9586], ["Ti", 0.8385, 0.4243, 0.8281], ["O", 1.0, 0.6835, 0.6955], ["Ga", 0.3264, 0.5133, 0.6678], ["O", 0.6652, 0.6003, 0.7426], ["Ti", 0.5084, 0.9876, 0.6882], ["Ti", 0.7572, 0.9567, 0.8805], ["O", 0.6965, 0.3488, 0.6473], ["O", 0.7496, 0.9905, 0.7955], ["O", 0.3299, 0.8284, 0.6952], ["Ti", 0.9638, 0.672, 0.8909], ["O", 0.509, 0.0145, 0.6506], ["O", 0.8357, 0.5191, 0.9156], ["O", 0.6194, 0.8049, 0.9629], ["Ti", 0.4771, 0.1611, 0.9327], ["O", 0.0189, 0.9929, 0.6493], ["O", 0.1929, 0.9081, 0.7724], ["O", 0.3227, 0.6821, 0.9619], ["O", 0.0385, 0.8498, 0.9062], ["O", 0.1745, 0.3443, 0.6503], ["O", 0.3849, 0.1387, 0.7933], ["O", 0.7823, 0.6401, 0.9614], ["O", 0.6232, 0.6036, 0.9119], ["O", 0.1325, 0.7442, 0.8671], ["O", 0.8542, 0.6598, 0.8623], ["O", 0.8463, 0.8037, 0.6988], ["Ti", 0.8396, 0.3405, 0.9394], ["O", 0.0532, 0.227, 0.6996], ["Ti", 0.1891, 0.6876, 0.6764], ["O", 0.1742, 0.8307, 0.9613], ["O", 0.9881, 0.8583, 0.812], ["Ti", 0.3607, 0.5128, 0.8751], ["Ti", 0.6317, 0.3243, 0.7223], ["O", 0.1741, 0.5239, 0.6908], ["Ti", 0.2005, 0.5354, 0.9392], ["O", 0.152, 0.0344, 0.6968], ["Ga", 0.0356, 0.1595, 0.737], ["Ti", 0.0403, 0.7691, 0.788], ["Ti", 0.9952, 0.3343, 0.6765], ["Ti", 0.3759, 0.2694, 0.7745], ["O", 0.668, 0.3369, 0.9589], ["O", 0.0039, 0.5132, 0.6493], ["O", 0.1657, 0.5011, 0.8028], ["Ti", 0.2109, 0.2082, 0.677], ["O", 0.1975, 0.6681, 0.9169], ["O", 0.4744, 0.6821, 0.8044], ["O", 0.3538, 0.179, 0.9607], ["O", 0.5528, 0.1473, 0.7093], ["O", 0.9654, 0.0858, 0.8861], ["O", 0.0077, 0.9966, 0.9592], ["O", 0.3256, 0.3774, 0.8014], ["Ga", 0.657, 0.6714, 0.6636], ["Ti", 0.8315, 0.4788, 0.6675], ["O", 0.3146, 0.663, 0.6487], ["O", 0.8729, 0.9958, 0.7375], ["Ti", 0.1007, 0.1614, 0.8587], ["O", 0.7035, 0.6616, 0.8047], ["O", 0.32, 0.4883, 0.9154], ["Ti", 0.3244, 0.3212, 0.9375], ["O", 0.82, 0.2748, 0.8089], ["O", 0.8061, 0.6412, 0.6498], ["O", 0.2307, 0.3437, 0.8643], ["O", 0.7629, 0.8629, 0.8508], ["O", 0.0131, 0.1657, 0.8252], ["Ti", 0.2425, 0.9362, 0.8723], ["O", 0.9948, 0.484, 0.8495], ["Ti", 0.7525, 0.25, 0.882], ["O", 0.2029, 0.3664, 0.9609], ["O", 0.7346, 0.0979, 0.8651], ["O", 0.5542, 0.6555, 0.6986], ["Ti", 0.3046, 0.8396, 0.9394]]}, "structure_after_r2scan": {"lattice_angstrom": [[9.567, 5.524, 0.0], [-9.567, 5.524, 0.0], [0.0, 0.0, 46.019]], "sites_fractional": [["Ga", 0.0059, 0.5031, 0.6082], ["Ga", 0.1688, 0.8356, 0.6109], ["Ga", 0.0, 0.9988, 0.6101], ["Ga", 0.1685, 0.3335, 0.6093], ["Ga", 0.3367, 0.6703, 0.6088], ["Ga", 0.335, 0.1704, 0.6103], ["Ga", 0.5002, 0.5036, 0.608], ["Ga", 0.673, 0.8369, 0.6098], ["Ga", 0.5057, 0.0022, 0.6114], ["Ga", 0.6696, 0.3336, 0.6081], ["Ga", 0.8334, 0.6655, 0.6085], ["Ga", 0.8417, 0.1724, 0.6115], ["N", 0.1703, 0.6719, 0.5955], ["N", 0.3373, 0.0033, 0.5975], ["N", 0.167, 0.1666, 0.5959], ["N", 0.3325, 0.5009, 0.595], ["N", 0.5046, 0.8363, 0.5962], ["N", 0.5025, 0.3357, 0.5961], ["N", 0.6691, 0.6673, 0.5946], ["N", 0.8389, 0.0063, 0.5961], ["N", 0.6721, 0.1672, 0.5964], ["N", 0.8376, 0.5013, 0.5949], ["N", 0.0015, 0.8329, 0.5961], ["N", 0.0052, 0.3372, 0.5953], ["Ga", 0.1671, 0.6677, 0.5533], ["Ga", 0.3341, 0.0004, 0.5542], ["Ga", 0.1664, 0.1666, 0.5535], ["Ga", 0.3327, 0.5, 0.553], ["Ga", 0.501, 0.8341, 0.5537], ["Ga", 0.5001, 0.3336, 0.5534], ["Ga", 0.6672, 0.6671, 0.5529], ["Ga", 0.8343, 0.0013, 0.5538], ["Ga", 0.6677, 0.166, 0.5538], ["Ga", 0.8341, 0.5005, 0.5529], ["Ga", 0.0004, 0.8334, 0.5535], ["Ga", 0.0004, 0.3334, 0.5532], ["N", 0.0, 0.5, 0.5394], ["N", 0.1667, 0.8333, 0.5394], ["N", 0.0, 0.0, 0.5394], ["N", 0.1667, 0.3333, 0.5394], ["N", 0.3333, 0.6667, 0.5394], ["N", 0.3333, 0.1667, 0.5394], ["N", 0.5, 0.5, 0.5394], ["N", 0.6667, 0.8333, 0.5394], ["N", 0.5, 0.0, 0.5394], ["N", 0.6667, 0.3333, 0.5394], ["N", 0.8333, 0.6667, 0.5394], ["N", 0.8333, 0.1667, 0.5394], ["Ga", 0.0, 0.5, 0.4968], ["Ga", 0.1667, 0.8333, 0.4968], ["Ga", 0.0, 0.0, 0.4968], ["Ga", 0.1667, 0.3333, 0.4968], ["Ga", 0.3333, 0.6667, 0.4968], ["Ga", 0.3333, 0.1667, 0.4968], ["Ga", 0.5, 0.5, 0.4968], ["Ga", 0.6667, 0.8333, 0.4968], ["Ga", 0.5, 0.0, 0.4968], ["Ga", 0.6667, 0.3333, 0.4968], ["Ga", 0.8333, 0.6667, 0.4968], ["Ga", 0.8333, 0.1667, 0.4968], ["N", 0.1667, 0.6667, 0.4829], ["N", 0.3333, 1.0, 0.4829], ["N", 0.1667, 0.1667, 0.4829], ["N", 0.3333, 0.5, 0.4829], ["N", 0.5, 0.8333, 0.4829], ["N", 0.5, 0.3333, 0.4829], ["N", 0.6667, 0.6667, 0.4829], ["N", 0.8333, 1.0, 0.4829], ["N", 0.6667, 0.1667, 0.4829], ["N", 0.8333, 0.5, 0.4829], ["N", 0.0, 0.8333, 0.4829], ["N", 1.0, 0.3333, 0.4829], ["Ga", 0.1667, 0.6667, 0.4404], ["Ga", 0.3333, 1.0, 0.4404], ["Ga", 0.1667, 0.1667, 0.4404], ["Ga", 0.3333, 0.5, 0.4404], ["Ga", 0.5, 0.8333, 0.4404], ["Ga", 0.5, 0.3333, 0.4404], ["Ga", 0.6667, 0.6667, 0.4404], ["Ga", 0.8333, 1.0, 0.4404], ["Ga", 0.6667, 0.1667, 0.4404], ["Ga", 0.8333, 0.5, 0.4404], ["Ga", 0.0, 0.8333, 0.4404], ["Ga", 1.0, 0.3333, 0.4404], ["N", 0.0, 0.5, 0.4265], ["N", 0.1667, 0.8333, 0.4265], ["N", 0.0, 0.0, 0.4265], ["N", 0.1667, 0.3333, 0.4265], ["N", 0.3333, 0.6667, 0.4265], ["N", 0.3333, 0.1667, 0.4265], ["N", 0.5, 0.5, 0.4265], ["N", 0.6667, 0.8333, 0.4265], ["N", 0.5, 0.0, 0.4265], ["N", 0.6667, 0.3333, 0.4265], ["N", 0.8333, 0.6667, 0.4265], ["N", 0.8333, 0.1667, 0.4265], ["Ga", 0.0, 0.5, 0.3839], ["Ga", 0.1667, 0.8333, 0.3839], ["Ga", 0.0, 0.0, 0.3839], ["Ga", 0.1667, 0.3333, 0.3839], ["Ga", 0.3333, 0.6667, 0.3839], ["Ga", 0.3333, 0.1667, 0.3839], ["Ga", 0.5, 0.5, 0.3839], ["Ga", 0.6667, 0.8333, 0.3839], ["Ga", 0.5, 0.0, 0.3839], ["Ga", 0.6667, 0.3333, 0.3839], ["Ga", 0.8333, 0.6667, 0.3839], ["Ga", 0.8333, 0.1667, 0.3839], ["N", 0.1667, 0.6667, 0.37], ["N", 0.3333, 1.0, 0.37], ["N", 0.1667, 0.1667, 0.37], ["N", 0.3333, 0.5, 0.37], ["N", 0.5, 0.8333, 0.37], ["N", 0.5, 0.3333, 0.37], ["N", 0.6667, 0.6667, 0.37], ["N", 0.8333, 1.0, 0.37], ["N", 0.6667, 0.1667, 0.37], ["N", 0.8333, 0.5, 0.37], ["N", 0.0, 0.8333, 0.37], ["N", 1.0, 0.3333, 0.37], ["H", 0.3333, 1.0, 0.3479], ["H", 0.1667, 0.1667, 0.3479], ["H", 0.3333, 0.5, 0.3479], ["H", 0.5, 0.8333, 0.3479], ["H", 0.6667, 0.6667, 0.3479], ["H", 0.6667, 0.1667, 0.3479], ["H", 0.8333, 0.5, 0.3479], ["H", 0.0, 0.8333, 0.3479], ["H", 1.0, 0.3333, 0.3479], ["Ga", 0.0013, 0.4959, 0.9994], ["Ga", 0.1625, 0.8316, 0.0017], ["Ga", 0.9991, 0.9995, 0.9992], ["Ga", 0.1657, 0.3323, 0.0007], ["Ga", 0.334, 0.6681, 0.0017], ["Ga", 0.3331, 0.165, 0.0006], ["Ga", 0.4978, 0.4966, 0.9997], ["Ga", 0.6611, 0.8298, 0.0008], ["Ga", 0.4944, 0.9971, 0.9999], ["Ga", 0.6627, 0.3305, 0.9999], ["Ga", 0.8234, 0.6628, 0.998], ["Ga", 0.83, 0.1654, 0.0], ["N", 0.1635, 0.6638, 0.0141], ["N", 0.3291, 0.9979, 0.0147], ["N", 0.166, 0.1656, 0.0138], ["N", 0.3331, 0.5009, 0.0141], ["N", 0.4969, 0.8345, 0.0148], ["N", 0.4995, 0.3316, 0.0147], ["N", 0.6618, 0.6634, 0.0145], ["N", 0.8312, 0.9985, 0.013], ["N", 0.6614, 0.1635, 0.0137], ["N", 0.8336, 0.4992, 0.012], ["N", 0.9925, 0.8284, 0.0128], ["N", 0.9989, 0.3302, 0.0144], ["Ga", 0.166, 0.6659, 0.0565], ["Ga", 0.3334, 0.0003, 0.0567], ["Ga", 0.1668, 0.1666, 0.0562], ["Ga", 0.3339, 0.5002, 0.0564], ["Ga", 0.4997, 0.834, 0.0568], ["Ga", 0.5001, 0.3333, 0.0565], ["Ga", 0.666, 0.6659, 0.0564], ["Ga", 0.8333, 0.0001, 0.0559], ["Ga", 0.6656, 0.1662, 0.0562], ["Ga", 0.8336, 0.5004, 0.0555], ["Ga", 0.9981, 0.8323, 0.0559], ["Ga", 0.0, 0.333, 0.0565], ["N", 0.0, 0.5, 0.0703], ["N", 0.1667, 0.8333, 0.0703], ["N", 0.0, 0.0, 0.0703], ["N", 0.1667, 0.3333, 0.0703], ["N", 0.3333, 0.6667, 0.0703], ["N", 0.3333, 0.1667, 0.0703], ["N", 0.5, 0.5, 0.0703], ["N", 0.6667, 0.8333, 0.0703], ["N", 0.5, 0.0, 0.0703], ["N", 0.6667, 0.3333, 0.0703], ["N", 0.8333, 0.6667, 0.0703], ["N", 0.8333, 0.1667, 0.0703], ["Ga", 0.0, 0.5, 0.1129], ["Ga", 0.1667, 0.8333, 0.1129], ["Ga", 0.0, 0.0, 0.1129], ["Ga", 0.1667, 0.3333, 0.1129], ["Ga", 0.3333, 0.6667, 0.1129], ["Ga", 0.3333, 0.1667, 0.1129], ["Ga", 0.5, 0.5, 0.1129], ["Ga", 0.6667, 0.8333, 0.1129], ["Ga", 0.5, 0.0, 0.1129], ["Ga", 0.6667, 0.3333, 0.1129], ["Ga", 0.8333, 0.6667, 0.1129], ["Ga", 0.8333, 0.1667, 0.1129], ["N", 0.1667, 0.6667, 0.1268], ["N", 0.3333, 1.0, 0.1268], ["N", 0.1667, 0.1667, 0.1268], ["N", 0.3333, 0.5, 0.1268], ["N", 0.5, 0.8333, 0.1268], ["N", 0.5, 0.3333, 0.1268], ["N", 0.6667, 0.6667, 0.1268], ["N", 0.8333, 1.0, 0.1268], ["N", 0.6667, 0.1667, 0.1268], ["N", 0.8333, 0.5, 0.1268], ["N", 0.0, 0.8333, 0.1268], ["N", 1.0, 0.3333, 0.1268], ["Ga", 0.1667, 0.6667, 0.1693], ["Ga", 0.3333, 1.0, 0.1693], ["Ga", 0.1667, 0.1667, 0.1693], ["Ga", 0.3333, 0.5, 0.1693], ["Ga", 0.5, 0.8333, 0.1693], ["Ga", 0.5, 0.3333, 0.1693], ["Ga", 0.6667, 0.6667, 0.1693], ["Ga", 0.8333, 1.0, 0.1693], ["Ga", 0.6667, 0.1667, 0.1693], ["Ga", 0.8333, 0.5, 0.1693], ["Ga", 0.0, 0.8333, 0.1693], ["Ga", 1.0, 0.3333, 0.1693], ["N", 0.0, 0.5, 0.1832], ["N", 0.1667, 0.8333, 0.1832], ["N", 0.0, 0.0, 0.1832], ["N", 0.1667, 0.3333, 0.1832], ["N", 0.3333, 0.6667, 0.1832], ["N", 0.3333, 0.1667, 0.1832], ["N", 0.5, 0.5, 0.1832], ["N", 0.6667, 0.8333, 0.1832], ["N", 0.5, 0.0, 0.1832], ["N", 0.6667, 0.3333, 0.1832], ["N", 0.8333, 0.6667, 0.1832], ["N", 0.8333, 0.1667, 0.1832], ["Ga", 0.0, 0.5, 0.2257], ["Ga", 0.1667, 0.8333, 0.2257], ["Ga", 0.0, 0.0, 0.2257], ["Ga", 0.1667, 0.3333, 0.2257], ["Ga", 0.3333, 0.6667, 0.2257], ["Ga", 0.3333, 0.1667, 0.2257], ["Ga", 0.5, 0.5, 0.2257], ["Ga", 0.6667, 0.8333, 0.2257], ["Ga", 0.5, 0.0, 0.2257], ["Ga", 0.6667, 0.3333, 0.2257], ["Ga", 0.8333, 0.6667, 0.2257], ["Ga", 0.8333, 0.1667, 0.2257], ["N", 0.1667, 0.6667, 0.2397], ["N", 0.3333, 1.0, 0.2397], ["N", 0.1667, 0.1667, 0.2397], ["N", 0.3333, 0.5, 0.2397], ["N", 0.5, 0.8333, 0.2397], ["N", 0.5, 0.3333, 0.2397], ["N", 0.6667, 0.6667, 0.2397], ["N", 0.8333, 1.0, 0.2397], ["N", 0.6667, 0.1667, 0.2397], ["N", 0.8333, 0.5, 0.2397], ["N", 0.0, 0.8333, 0.2397], ["N", 1.0, 0.3333, 0.2397], ["H", 0.3333, 1.0, 0.2618], ["H", 0.1667, 0.1667, 0.2618], ["H", 0.3333, 0.5, 0.2618], ["H", 0.5, 0.8333, 0.2618], ["H", 0.6667, 0.6667, 0.2618], ["H", 0.6667, 0.1667, 0.2618], ["H", 0.8333, 0.5, 0.2618], ["H", 0.0, 0.8333, 0.2618], ["H", 1.0, 0.3333, 0.2618], ["Ti", 0.7471, 0.8696, 0.7193], ["Ti", 0.0615, 0.8932, 0.6764], ["O", 0.5247, 0.335, 0.733], ["O", 0.0572, 0.2558, 0.7714], ["O", 0.4948, 0.5395, 0.6472], ["O", 0.8304, 0.8719, 0.9177], ["O", 0.5975, 0.8128, 0.899], ["O", 0.2485, 0.2187, 0.7533], ["O", 0.8237, 0.1948, 0.9613], ["O", 0.7449, 0.4963, 0.6998], ["O", 0.4829, 0.4574, 0.9606], ["Ti", 0.6751, 0.4926, 0.9339], ["O", 0.929, 0.5508, 0.802], ["Ti", 0.2564, 0.3937, 0.7777], ["O", 0.7761, 0.3808, 0.7536], ["O", 0.3714, 0.6293, 0.86], ["Ti", 0.5556, 0.5302, 0.8138], ["O", 0.8974, 0.2097, 0.65], ["O", 0.7128, 0.838, 0.6475], ["O", 0.9162, 0.3121, 0.9052], ["O", 0.3606, 0.9903, 0.9106], ["O", 0.4012, 0.9933, 0.8398], ["Ti", 0.6303, 0.8478, 0.7884], ["O", 0.8648, 0.356, 0.6952], ["O", 0.1972, 0.0479, 0.8626], ["Ti", 0.7786, 0.5302, 0.7761], ["O", 0.4832, 0.3079, 0.9165], ["Ga", 0.8779, 0.7452, 0.8362], ["Ti", 0.5206, 0.5019, 0.7242], ["O", 0.7518, 0.3402, 0.857], ["O", 0.6646, 0.946, 0.6989], ["Ti", 0.8836, 0.6649, 0.7203], ["Ti", 0.9438, 0.1663, 0.8048], ["O", 0.6382, 0.8072, 0.7513], ["O", 0.1604, 0.8238, 0.6515], ["Ti", 0.6544, 0.7495, 0.9291], ["O", 0.5979, 0.4087, 0.7886], ["O", 0.2348, 0.7451, 0.8128], ["Ti", 0.2341, 0.6057, 0.8348], ["Ti", 0.3792, 0.9493, 0.7999], ["O", 0.9627, 0.6863, 0.7563], ["O", 0.4601, 0.9848, 0.9599], ["O", 0.3276, 0.1986, 0.6496], ["O", 0.5526, 0.5185, 0.8519], ["O", 0.6512, 0.192, 0.9146], ["O", 0.404, 0.502, 0.7512], ["Ti", 0.0315, 0.993, 0.9221], ["O", 0.3681, 0.3972, 0.6947], ["O", 0.1952, 0.1723, 0.9152], ["O", 0.5174, 0.9215, 0.7888], ["O", 0.0155, 0.4703, 0.959], ["Ti", 0.9013, 0.4339, 0.8332], ["O", 0.0291, 0.6845, 0.6956], ["Ga", 0.3298, 0.5132, 0.6677], ["O", 0.7146, 0.6008, 0.7449], ["Ti", 0.5243, 0.9787, 0.6887], ["Ti", 0.7768, 0.9298, 0.881], ["O", 0.698, 0.3469, 0.6477], ["O", 0.8048, 0.9889, 0.799], ["O", 0.3433, 0.8258, 0.6963], ["Ti", 0.0148, 0.6743, 0.8941], ["O", 0.5222, 0.008, 0.651], ["O", 0.8392, 0.5101, 0.9185], ["O", 0.6203, 0.8058, 0.9626], ["Ti", 0.4819, 0.1622, 0.9336], ["O", 0.0282, 0.9867, 0.6496], ["O", 0.2353, 0.8888, 0.7723], ["O", 0.3175, 0.6771, 0.9606], ["O", 0.0479, 0.8364, 0.9094], ["O", 0.1825, 0.3427, 0.6506], ["O", 0.4373, 0.1287, 0.7849], ["O", 0.7633, 0.6385, 0.9591], ["O", 0.6019, 0.5757, 0.9094], ["O", 0.1804, 0.77, 0.8696], ["O", 0.907, 0.6347, 0.8623], ["O", 0.8893, 0.8141, 0.7012], ["Ti", 0.8394, 0.3321, 0.9389], ["O", 0.0741, 0.2341, 0.7006], ["Ti", 0.1972, 0.6901, 0.6776], ["O", 0.1757, 0.832, 0.9616], ["O", 0.0343, 0.8423, 0.8138], ["Ti", 0.4289, 0.5225, 0.879], ["Ti", 0.6958, 0.3196, 0.7195], ["O", 0.1779, 0.5189, 0.6904], ["Ti", 0.1965, 0.5264, 0.9383], ["O", 0.1764, 0.0487, 0.697], ["Ga", 0.0702, 0.1583, 0.7376], ["Ti", 0.0869, 0.7529, 0.79], ["Ti", 0.0047, 0.3294, 0.6773], ["Ti", 0.4249, 0.2649, 0.7697], ["O", 0.6623, 0.3297, 0.9588], ["O", 0.0063, 0.5064, 0.6492], ["O", 0.2245, 0.4966, 0.8036], ["Ti", 0.2354, 0.2221, 0.678], ["O", 0.1727, 0.6529, 0.9171], ["O", 0.53, 0.6764, 0.8059], ["O", 0.3513, 0.1742, 0.9606], ["O", 0.5792, 0.1378, 0.7102], ["O", 0.9744, 0.0714, 0.8892], ["O", 0.018, 0.0052, 0.9599], ["O", 0.3672, 0.3578, 0.8007], ["Ga", 0.6683, 0.6726, 0.6627], ["Ti", 0.8378, 0.4813, 0.6659], ["O", 0.319, 0.6616, 0.6487], ["O", 0.9013, 0.0045, 0.7364], ["Ti", 0.1427, 0.1734, 0.8681], ["O", 0.7522, 0.6406, 0.807], ["O", 0.3206, 0.4855, 0.9171], ["Ti", 0.324, 0.3263, 0.9384], ["O", 0.8798, 0.2811, 0.8143], ["O", 0.8128, 0.6364, 0.6493], ["O", 0.2915, 0.3532, 0.8689], ["O", 0.7985, 0.8356, 0.8532], ["O", 0.059, 0.1766, 0.8333], ["Ti", 0.2889, 0.9537, 0.8704], ["O", 0.0657, 0.4942, 0.852], ["Ti", 0.7583, 0.2195, 0.8826], ["O", 0.193, 0.3542, 0.9608], ["O", 0.7416, 0.0652, 0.8664], ["O", 0.6083, 0.6636, 0.7005], ["Ti", 0.305, 0.8385, 0.94]]}, "definitions": "The barrier for holes is the channel's valence edge less the insulator's, and that for electrons is the insulator's conduction edge less the channel's. By our own rule, the glass's valence edge passes over one filled level for every 20 anions, which in oxides usually puts it 0.2 to 0.7 eV under the highest, and with nitrogen can put it further. Its conduction edge passes over up to as many empty levels that are spread over fewer than ten atoms.", "run_times": ["r²SCAN and HSE06 on the channel's crystal (4 atoms): 11 s on 16 vCPUs (Intel Xeon).", "melt, quench and vibrations of the glass with PET-MAD, 6 runs (106 atoms): 951 to 2,328 s each on 4 vCPUs (AMD EPYC, Intel Xeon).", "r²SCAN relaxation of the glass in the DFT code, 6 runs (106 atoms): 289 to 1,192 s each on 16 vCPUs (AMD EPYC, Intel Xeon).", "levels of the glass in the DFT code, once with HSE06 and twice with dielectric-dependent PBE0, 6 runs (106 atoms): 273 to 682 s each on 16 vCPUs (AMD EPYC, Intel Xeon).", "melt and quench of the insulator on the channel with PET-MAD, 10 runs (289 atoms): 696 to 1,691 s each on 16 vCPUs (AMD EPYC, Intel Xeon).", "r²SCAN relaxation of the stack in the DFT code, 10 runs (379 atoms): 372 to 1,015 s each on 16 vCPUs (AMD EPYC, Intel Xeon)."]}